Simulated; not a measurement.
{"formula": "ZnSb2O6", "space_group": "P4_2/mnm", "property": "point defect", "of": {"defect": "Zn on Sb's site"}, "method": {"name": "HSE06 supercell at one k-point, with the atoms held where r²SCAN left them after a search in PBEsol, and corrected for its size", "program": "VASP 6.6.1, with our DFT code for the band gap and the permittivities, and pydefect 0.10.1 for the correction"}, "notes": ["Charges from +3 to −3 were calculated, in a supercell of 90 atoms whose images lie 10.4 Å apart. There, at one mean-value k-point, away from Γ, VASP relaxed 28 defect structures with PBEsol, and then, with r²SCAN, the best at each charge that the defect held. A relaxation stops, often at its first step in the second functional, once it is predicted to gain under 4 meV more in the first or 8 meV in the second, and that gain is counted. One that runs out of steps may have up to 50 meV left. The size correction (after Kumagai and Oba) uses a static permittivity of 10.0 to 12.6 by axis.", "The remaining notes are on the crystal's structure and ground state.", "The gap of an oxide of Zn, Cd, In or tetravalent Sn in r²SCAN is often half the real one."], "caution": "Some of these results are doubtful; see the notes after them.", "structure": {"cell": {"a": 4.682, "c": 9.294}, "sites": [["Zn", "2a", 0, 0, 0], ["Sb", "4e", 0, 0, 0.3322], ["O", "4f", 0.3111, 0.3111, 0], ["O", "8j", 0.3007, 0.3007, 0.3267]], "relaxed_in": "r²SCAN", "starting_structure": "a measured one from the Crystallography Open Database"}, "values": {"stable_charges": null, "transition_levels": null}, "ground_state": {"method": "r²SCAN", "program": "our DFT code", "energy_above_hull_meV_per_atom": 0, "magnetic_order": "none"}, "notes_on_the_results": {"notes": ["VASP then ran HSE06 on eight of the defect's structures and on the perfect cell, with the atoms held. Those are the states that were stable in r²SCAN or might become so, and the hybrid hasn't tested any other charge. The valence-band top is the perfect cell's highest level, moved by r²SCAN's step from its k-point to the true top, and the gap of 2.8 eV is HSE06's by our DFT code. These values leave out spin–orbit coupling, which hardly changes the ground state's gap.", "Its levels in HSE06 aren't settled, since not every run finished soundly.", "Counting from the valence-band top, the study from r²SCAN's energies, in the same gap, has (+1/0) at 0.91 eV; (0/−1) at 1.25 eV; (−1/−2) at 1.78 eV; (−2/−3) at 2.53 eV. Not all of that study's levels are settled.", "These further numbers aren't settled. By HSE06's own states, at +2, +1, 0, −1, −2 and −3, (+1/0) lies 0.33 eV above the valence-band top, (0/−1) lies 0.92 eV above the valence-band top, (−1/−2) lies 1.27 eV above the valence-band top and (−2/−3) lies 0.73 eV below the conduction-band bottom."], "on_the_method": {"known_error": "This sort of defect wasn't checked systematically, but donors' levels deeper than 0.1 eV were 0.3 eV from measured ones on average, and anion vacancies' 0.5 eV."}}, "run_times": {"this_property": ["Our DFT code, r²SCAN single point (18 atoms, 75 k-points): 7 s on 4 vCPUs (Intel Xeon 6975P-C).", "Our DFT code, HSE06 single point with band energies (18 atoms, 75 k-points, bands at 2 k-points): 68 s on 16 vCPUs (AMD EPYC).", "Our DFT code, r²SCAN single point with band energies (18 atoms, 108 k-points, bands at 4 k-points): 11 s on 4 vCPUs (Intel Xeon Platinum 8488C).", "Our DFT code, r²SCAN DFPT Γ-point phonons, permittivity and Born charges with their ground state (18 atoms, 64 k-points, further k-points of its own for the field's response): 2.4 min on 4 vCPUs (AMD EPYC).", "pydefect, finite-size charge corrections, 44 runs: 2 to 3 s each on 4 vCPUs, summing to 1.7 min.", "Its runs, timed or not, include those on the perfect crystal, and the semilocal search for the defect's structures."]}}